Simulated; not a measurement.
{"formula": "Cu2(OH)3Cl", "space_group": "P2_1/c", "property": "magnetic ground state among collinear orders", "method": {"name": "r²SCAN", "program": "dft", "known_error": "On insulators without a U in our tests, it told rightly whether a magnet has a net moment or is an antiferromagnet in 124 of 135, missed measured ordered moments by 0.4 μB on average, and gave an order to 9 of 22 that really have none. Its competing phases and elements may have used any of our builds. Put on one zero, their energies agreed within 0.13 meV per atom in nine of ten, but about one magnetic run in fifty ended in another state."}, "notes": ["The moments are spins alone, and a site's is that within a sphere whose radius is about 0.4 of its atom's shortest bond.", "A label such as Cu1 counts that element's sites, in the structure's order."], "caution": "Some of these results are doubtful; see the notes after them.", "values": {"magnetic_order": "antiferromagnetic", "kind_of_order_is_decided_in_this_method": true, "net_moment_μB_per_formula_unit": 0.0, "site_moments_μB": {"Cu1": [0.69, -0.69], "Cu2": [0.66, -0.66], "Cu3": [0.66, -0.66]}, "list_of_orders": [{"order": "the ground state's order (spins opposed in all of the Cu1–Cu3 pairs at 2.95 Å, all of the Cu1–Cu2 pairs at 3.08 Å, none of the Cu1–Cu3 pairs at 3.13 Å and none of the Cu2–Cu3 pairs at 4.97 Å)", "energy_meV_per_magnetic_atom": -24}, {"order": "spins opposed in half of the Cu1–Cu3 pairs at 2.95 Å, half of the Cu1–Cu2 pairs at 3.08 Å, half of the Cu1–Cu3 pairs at 3.13 Å and all of the Cu2–Cu3 pairs at 4.97 Å", "energy_meV_per_magnetic_atom": -23}, {"order": "spins opposed in half of the Cu1–Cu3 pairs at 2.95 Å, half of the Cu1–Cu2 pairs at 3.08 Å, half of the Cu1–Cu3 pairs at 3.13 Å and none of the Cu2–Cu3 pairs at 4.97 Å", "energy_meV_per_magnetic_atom": -23}, {"order": "parallel spins", "energy_meV_per_magnetic_atom": 0}]}, "structure": {"cell": {"a": 6.155, "b": 6.86, "c": 10.025, "beta": 116.94}, "sites": [["Cu", "2a", 0, 0, 0], ["Cu", "2b", 0.5, 0, 0], ["Cu", "4e", 0.0095, 0.2315, 0.2523], ["O", "4e", 0.1414, 0.5222, 0.7239], ["O", "4e", 0.2175, 0.6743, 0.46], ["O", "4e", 0.2658, 0.2104, 0.9478], ["H", "4e", 0.3046, 0.185, 0.5207], ["H", "4e", 0.2665, 0.7124, 0.0272], ["H", "4e", 0.3199, 0.5232, 0.7695], ["Cl", "4e", 0.3115, 0.5083, 0.1877]], "relaxed_in": "r²SCAN", "starting_structure": "a measured one from the Crystallography Open Database"}, "measured": ["The measured magnetic order is antiferromagnetic, at low temperature (quoted by Zhao et al., arXiv:1904.03798, 2019).", "A real order can be non-collinear, or repeat over a longer distance than any of the few arrangements that are calculated."], "ground_state": {"method": "r²SCAN", "program": "dft", "energy_above_hull_meV_per_atom": 0}, "notes_on_the_results": {"notes": ["By their coarse meshes of k-points, the list's energies can be several meV off.", "Spins are opposed in all of the Cu1–Cu3 pairs at 2.96 Å and in all of the Cu1–Cu2 pairs at 3.08 Å.", "This is the lowest state found from 54 collinear starts. The list's distances and energies, per Cu, are from rougher runs with fewer k-points, on the structure relaxed from parallel spins. With the two compared states relaxed and with the full k-points, this state lies 28 meV per Cu below parallel spins. The list leaves out further states, from −22 up.", "Without a U, the gap in r²SCAN of a compound with moments on an open d shell can be several times too narrow."]}}